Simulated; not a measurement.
{"formula": "AgBi2Se3Cl", "space_group": "P2_1/m", "property": "point defect", "of": {"defect": "interstitial Se"}, "method": {"name": "r²SCAN+rVV10 supercell at one k-point, searched from several starting structures in PBEsol, corrected for its size, and set against HSE06's band edges", "program": "VASP 6.6.1, with our DFT code for the band edges and the permittivity, and pydefect 0.10.1 for the correction"}, "notes": ["Charges from +2 to −2 were calculated, in a supercell of 56 atoms whose images lie 11.5 Å apart. There, at one mean-value k-point, away from Γ, VASP relaxed 22 defect structures with PBEsol, and then, with r²SCAN+rVV10, the best at each charge that the defect held. A relaxation stops, often at its first step in the second functional, once it is predicted to gain under 4 meV more in the first or 8 meV in the second, and that gain is counted. One that runs out of steps may have up to 50 meV left. The size correction (after Kumagai and Oba) uses a static permittivity of 21 to 115 by axis.", "Cl₂ is taken as no richer than at 1000 K and 1 bar, and all else is at 0 K.", "Each charge's spin was chosen at a k-point that splits degenerate levels, and in PBEsol unless another came close there, so a higher one may be the true one. Only its likeliest places were calculated, so a lower one may have been missed. Only the nearest neighbours are listed, so longer bonds may be left out.", "The remaining notes are on the crystal's structure and ground state.", "r²SCAN+rVV10 puts Cu's and Ag's filled d levels too high, so such a compound's gap is typically 0.6 to 1.1 eV too narrow, and can close.", "With spin–orbit coupling a gap in r²SCAN+rVV10 is usually too narrow, so it needn't be nearer the real one than the gap without."], "caution": "Some of these results are doubtful; see the notes after them.", "values": {"host_band_gap_eV": 1.1, "stable_charges": [2, 0, -2], "further_charges_may_be_stable": true, "transition_levels": [{"charges": "+2/0", "above_valence_band_eV": 0.32, "below_conduction_band_eV": 0.79}, {"charges": "0/-2", "above_valence_band_eV": 0.9, "below_conduction_band_eV": 0.2}], "formation_energy_with_fermi_level_at_valence_band_top_eV": {"+2": 0.99, "+1": 1.68, "0": 1.62, "-2": 3.43}, "formation_energy_with_fermi_level_in_mid_gap_eV": 1.62, "growth_for_these_energies": {"favours_the_defect": "most", "chemical_potentials_from_elements_at_0_K_eV": {"Se": 0.0}, "in_equilibrium_with": ["elemental Se"]}, "opposite_growth": {"chemical_potentials_from_elements_at_0_K_eV": {"Se": -0.5}, "in_equilibrium_with": ["elemental Ag", "solid BiSeCl from the Materials Project", "solid Bi₂Se₃ from the Materials Project"], "adds_to_formation_energy_eV": 0.5}, "capture_of_a_carrier": {"charge_before": 1, "captures": "hole", "zero_phonon_line_eV": 0.69, "relaxation_energy_eV": 0.38, "mean_phonon_energy_meV": null, "huang_rhys_factor": null, "classical_barrier_to_nonradiative_capture_eV": null, "emission_peak_if_radiative_eV": null, "emission_width_at_300_K_eV": null}}, "structure": {"cell": {"a": 8.025, "b": 4.105, "c": 11.145, "beta": 104.13}, "sites": [["Ag", "2e", 0.0488, 0.25, 0.4136], ["Bi", "2e", 0.1912, 0.25, 0.9329], ["Bi", "2e", 0.5334, 0.25, 0.3425], ["Se", "2e", 0.0458, 0.25, 0.151], ["Se", "2e", 0.2024, 0.25, 0.6649], ["Se", "2e", 0.69, 0.25, 0.5884], ["Cl", "2e", 0.5948, 0.25, 0.9021]], "relaxed_in": "r²SCAN+rVV10", "starting_structure": "a measured one from the Crystallography Open Database"}, "ground_state": {"method": "r²SCAN+rVV10", "program": "our DFT code", "energy_above_hull_meV_per_atom": 0, "magnetic_order": "none"}, "notes_on_the_results": {"notes": ["Aligned by the mean electrostatic potential, HSE06's valence-band top lies 0.28 eV below r²SCAN+rVV10's, and its conduction-band bottom 0.13 eV above r²SCAN+rVV10's, whose gap is 0.69 eV with the supercell's settings. These values leave out spin–orbit coupling, which narrows the ground state's gap by 0.23 eV. Unless it is said below, a deep level stays put while those edges move, so its depth changes by that edge's shift.", "The level (+2/0) takes more than one electron at once (negative U), and there the charge +1 lies 0.37 eV higher. The level (0/−2) takes more than one electron at once, and there the charge −1 lies at most 0.20 eV higher (which is what a free electron adds to the charge of 0), so the size of any negative U isn't known.", "At a charge of −2, it has 4 Bi at 2.75 to 3.02 Å and 3 Cl at 2.96 to 3.03 Å. At a charge of 0, it has 1 Se at 2.29 Å and 1 Bi at 2.77 Å, and one Se atom has moved 1.2 Å away from it. At a charge of +2, it has 2 Se at 2.38 to 2.41 Å and 1 Bi at 2.77 Å, and one Bi atom has moved 1.1 Å away from it.", "At a charge of +1 the defect can capture a hole from the valence-band top, which frees 0.69 eV. The atoms then rearrange, by 43.7 amu^½ Å in mass-weighted distance, and give 0.38 eV to phonons, so the emission peaks at 0.31 eV. An atom moves by 1.5 Å or more, so that distance is too long if a like site lies nearer. By the forces that set off that motion, the phonons' mean energy is 5 meV, and so the Huang–Rhys factor is 84. That makes the band 0.10 eV wide at half its height in the cold, and 0.33 eV at 300 K. The two states' parabolas cross 0.06 eV up, which is the classical barrier to capture without light. Any error in HSE06's gap passes into these energies. This capture is at the level (+2/+1), 0.69 eV above the valence-band top and 0.41 eV below the conduction-band bottom. That isn't among the levels above, since the state at a charge of +1 misses being stable by 0.37 eV where it comes nearest. In that state, with one unpaired electron and 40% of the atoms' spin on two Se, it has 1 Se at 2.32 Å, and one Se atom has moved 1.3 Å away from it. One pair of parabolas doesn't describe so long a move, so the phonons' energy, the Huang–Rhys factor and the barrier can't be trusted. By these energies so much of what the capture frees goes to phonons that it would hardly give light, so its peak and width are only for information. In our tests in GaN, this method's emission peaks were 0.15 to 0.9 eV too low.", "That near the conduction-band bottom, and at so high a charge, (0/−2) may not lie in the gap at all, given the error of the correction for the cell's size."], "on_the_method": {"known_error": "This sort of defect wasn't checked systematically, but donors' levels deeper than 0.1 eV were 0.4 eV from measured ones on average, and anion vacancies' 0.6 eV; formation energies were 0.5 eV off for Schottky and Frenkel pairs, nearly all in halides, and a like calculation of neutral oxygen vacancies was 0.8 eV off."}}, "run_times": {"this_property": ["Our DFT code, r²SCAN single point (14 atoms, 30 k-points): 15 s on 4 vCPUs (AMD EPYC).", "Our DFT code, r²SCAN single point (14 atoms, 120 k-points): 10 s on 16 vCPUs (AMD EPYC).", "Our DFT code, r²SCAN single point with band energies, 2 runs (14 atoms, 70 k-points): 16 s (bands at 79 k-points) and 20 s (bands at 134 k-points) on 16 vCPUs (AMD EPYC).", "Our DFT code, r²SCAN single point with band energies, 3 runs (14 atoms, 70 k-points): from 20 s (bands at 5 k-points) to 22 s (bands at 10 k-points) on 4 vCPUs (AMD EPYC), summing to 63 s.", "Our DFT code, HSE06 single point with band energies (14 atoms, 48 k-points, bands at 6 k-points): 5.1 min on 16 vCPUs (AMD EPYC).", "Our DFT code, HSE06 single point (14 atoms, 48 k-points): 3.6 min on 16 vCPUs (AMD EPYC).", "Our DFT code, r²SCAN single point with band energies (14 atoms, 70 k-points, bands at 4 k-points): 19 s on 4 vCPUs (AMD EPYC).", "Our DFT code, r²SCAN DFPT Γ-point phonons, permittivity and Born charges with their ground state (14 atoms, 70 k-points, 270-point k-mesh for the density and further k-points of its own for the field's response): 5.3 min on 16 vCPUs (AMD EPYC).", "Our DFT code, r²SCAN DFPT Γ-point phonons with their ground state (14 atoms, 240 k-points): 2.6 min on 16 vCPUs (AMD EPYC).", "pydefect, finite-size charge corrections, 19 runs: 2 to 4 s each on 4 vCPUs, summing to 47 s.", "Its runs, timed or not, include those on the perfect crystal, and any on an element, but not those behind its hull of competing phases."]}}